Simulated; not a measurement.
{"material": "Dy on AlP(001)", "family": "semiconductors under one contact", "design": {"semiconductor": "AlP", "face": "(001)", "contact": "Dy"}, "name": "Dy on AlP(001)", "semiconductor": "AlP", "semiconductor_face": "(001)", "contact": "Dy", "contact_structure": "hcp", "contact_space_group": "P6_3/mmc", "spin": "none, so any magnetic order is left out", "terminating_element": null, "segregated_element": null, "method": "Periodic cells of alternating semiconductor and contact, each with two interfaces and its own orientation of the contact, which takes the strain. The learned potential PET-MAD chose each cell's endings and arrangement. Our DFT code then relaxed all but the semiconductor's middle in r²SCAN (PAW, 480 eV). A barrier joins r²SCAN's Fermi level to the bulk's HSE06 band edges through the electrostatic potential in that middle, with spin–orbit coupling in the valence edge. It and the interface energy are means of the cell's two interfaces. The interface energy is against the bulk semiconductor and the strained contact, whose strain energy is the learned potential's, at the chemical potentials given, which are in the middle of any range that is left free, and against the pure element for any added atoms. That with no reservoir has each cell at the potentials that favour it least, of those that the two crystals allow. A relaxation has settled once its forces are under 0.12 eV/Å and the next step promises under 0.03 eV, or once they are under 0.35 eV/Å and two steps have gained under 0.03 eV.", "check_against_measurements": {"summary": "The calculated electron barriers were compared with 84 published values, for cleanly laid metals and a few silicides on 16 semiconductors, and their difference between two semiconductors under one contact was 0.42 eV off (root mean square), or 0.38 eV without two partly finished cases. Diamond, SiC, GaN and ZnO were then set aside, as their barriers had been 0.6 to 1.2 eV off in separate checks of changing the contact, and on the other eleven it was 0.30 eV off, against 0.58 eV for predicting none, with barriers that were 0.16 eV too low on average, and nearly 0.4 eV on ZnS, ZnTe and CdTe. The difference between two contacts on one III–V crystal was worse than predicting none, and so was that between two nitrides or other such compounds on Si or Ge. On Ge, counting a later comparison, six of the seven contacts that were calculated under 0.35 eV measure 0.49 to 0.60. The ordered alloys, InAs, GaSb, AlSb, AlP, BP, BAs, BeTe, CdSe, the polar faces of CdS, compound contacts on any of these but Si and Ge, hole barriers, interface energies and the effect of changing the face are unchecked.", "properties": {"electron barrier": {"bar": "missed, with an error in a change of 0.42 eV, against a bar of 0.40 and 1.50 for predicting no change, once two partly finished cases are counted", "least_change_taken_as_resolved": "0.45 eV"}}, "failed": {"a barrier's change between two contacts on one III–V crystal": "an error in a change of 0.22 eV, against a bar of 0.40 and 0.17 for predicting no change", "a barrier's change between two nitrides or other such compounds on Si or Ge": "an error in a change of 0.36 eV, against a bar of 0.40 and 0.26 for predicting no change"}}, "notes": ["the 4f electrons of Dy are held in the core, as for a trivalent atom", "every interface is clean and at 0 K; the search lets the outer 3 to 4 Å of each crystal mix, which for a reactive metal can take up most or all of the contact, as that may be only 11 Å thick", "the search is short and can miss the lowest arrangement, and the barriers have no image lowering or band bending", "the k-mesh is shifted to leave out the zone's centre, so states at a band's very edge aren't sampled; a negative barrier means that the Fermi level lies in the band, and its size is rough", "VASP supplied the band edges' small steps from the k-mesh to the true extrema, and the spin–orbit shift", "the learned potential was given Y in place of Dy"], "caution": "Some of these results are doubtful; see the notes after them.", "electron_barrier_eV": 0.32, "hole_barrier_eV": 1.94, "hse06_band_gap_eV": 2.26, "interface_energy_J_per_m2": -1.52, "interface_energy_with_no_reservoir_J_per_m2": -0.92, "values_are": "means over the cells", "cells_without_a_result": 0, "barrier_standard_error_eV": 0.14, "barrier_standard_error_is": "from the 0.14 eV by which such a contact's cells usually scatter", "chemical_potentials_against_the_elements_eV": {"Al": -0.75, "P": -0.75, "Dy": 0.0}, "cells": [{"contact_face": "(10-10)", "contact_strains_percent": [0.5, -2.1], "area_angstrom2": 59.9, "formula": "Al32Dy29P38", "electron_barrier_eV": 0.32, "hole_barrier_eV": 1.94, "interface_energy_J_per_m2": -1.52, "depth_of_the_deepest_atom_whose_bonding_differs_from_the_bulks_angstrom": 5.4, "k_mesh": [6, 2, 1], "largest_force_eV_per_angstrom": 0.092, "relaxation_settled": true, "thickest_mixed_layer_angstrom": 4.8, "contact_atoms": 29, "contact_atoms_over_3.6_angstrom_from_the_semiconductors": 8, "structure_from_the_learned_potential": {"lattice_angstrom": [[3.869, 3.869, 0.0], [-7.738, 7.738, 0.0], [-0.297, -1.33, 38.088]], "species": ["Dy", "Dy", "Dy", "P", "Dy", "Dy", "P", "Dy", "Dy", "Dy", "P", "P", "P", "Dy", "Al", "Dy", "Al", "Al", "P", "P", "P", "P", "Al", "Al", "Al", "Al", "Al", "P", "P", "P", "P", "Al", "Al", "Al", "Al", "P", "P", "P", "P", "Al", "Al", "Al", "Al", "P", "P", "P", "P", "Al", "Al", "Al", "Al", "P", "P", "P", "P", "Al", "Al", "Al", "Al", "P", "P", "P", "P", "Al", "Al", "Al", "Al", "P", "P", "P", "P", "Al", "Al", "Al", "Al", "P", "Dy", "Dy", "P", "Dy", "P", "Dy", "P", "P", "Dy", "Dy", "Dy", "Dy", "Dy", "Dy", "Dy", "Dy", "Dy", "Dy", "Dy", "Dy", "Dy", "Dy", "Dy"], "cartesian_positions_angstrom": [[-2.571, 7.691, -15.493], [2.988, 2.661, -15.367], [0.029, 5.319, -14.595], [0.69, 2.741, -13.882], [-4.259, 5.177, -13.607], [-6.0, 8.068, -13.27], [-3.3, 9.344, -12.904], [2.335, 3.259, -11.52], [-1.404, 3.014, -12.026], [-1.98, 6.756, -11.882], [0.295, 5.132, -11.586], [-3.626, 4.57, -10.991], [0.585, 1.194, -10.674], [-5.963, 6.183, -10.22], [-5.094, 9.357, -8.912], [0.001, 6.036, -8.971], [-3.332, 5.366, -8.727], [-0.367, 1.703, -8.497], [-1.711, 3.766, -7.794], [-2.638, 7.458, -9.37], [1.898, 3.796, -7.767], [-5.857, 7.422, -7.563], [-0.058, -0.014, -6.196], [0.096, 3.849, -6.166], [-3.652, 3.865, -6.155], [-3.888, 7.752, -6.166], [-1.818, 8.602, -7.479], [0.0, 1.935, -4.788], [0.0, 5.804, -4.788], [-3.869, 5.804, -4.788], [-3.869, 9.673, -4.788], [-1.935, 9.673, -3.42], [1.935, 1.935, -3.42], [1.935, 5.804, -3.42], [-1.935, 5.804, -3.42], [-5.804, 7.738, -2.052], [1.935, 3.869, -2.052], [-1.935, 3.869, -2.052], [-1.935, 7.738, -2.052], [-3.869, 3.869, -0.684], [-3.869, 7.738, -0.684], [0.0, 0.0, -0.684], [0.0, 3.869, -0.684], [-3.869, 5.804, 0.684], [-3.869, 9.673, 0.684], [0.0, 1.935, 0.684], [0.0, 5.804, 0.684], [1.935, 5.804, 2.052], [-1.935, 5.804, 2.052], [-5.804, 5.804, 2.052], [1.935, 1.935, 2.052], [-1.935, 3.869, 3.42], [-1.935, 7.738, 3.42], [-5.804, 7.738, 3.42], [1.935, 3.869, 3.42], [0.0, 0.0, 4.788], [0.0, 3.869, 4.788], [-3.869, 3.869, 4.788], [-3.869, 7.738, 4.788], [-0.053, 1.945, 6.18], [0.071, 5.789, 6.174], [-3.811, 5.808, 6.168], [-3.96, 9.672, 6.153], [-1.971, 9.685, 7.389], [1.836, 1.978, 7.562], [-1.835, 5.738, 7.538], [-1.916, 1.982, 7.644], [-1.715, 7.759, 8.707], [-5.933, 7.691, 8.839], [1.735, 3.897, 9.016], [-1.865, 3.928, 9.194], [-3.734, 7.377, 9.694], [-4.049, 11.22, 10.17], [-3.936, 4.6, 10.29], [0.004, 4.925, 10.459], [-3.802, 9.114, 11.336], [-5.522, 6.918, 11.89], [-1.93, 2.821, 12.0], [-0.057, 0.791, 12.267], [-2.095, 6.722, 12.58], [-3.972, 4.696, 12.775], [1.933, 2.564, 12.956], [0.014, 4.742, 13.001], [-4.258, 7.849, 14.313], [-2.096, 9.562, 15.083], [-0.632, 0.822, 15.122], [0.424, 7.067, 15.133], [-0.108, 3.905, 15.996], [-2.758, 6.468, 16.314], [-5.333, 9.223, 16.45], [1.837, 5.808, 18.186], [-0.787, 8.399, 18.316], [-3.338, 11.042, 18.456], [-1.439, 5.147, 19.382], [-3.987, 7.789, 19.456], [1.122, 2.712, 19.606], [0.573, 6.928, 21.427], [-1.953, 9.643, 21.401], [3.2, 4.593, 21.771]]}, "structure_relaxed_in_r2scan": {"lattice_angstrom": [[3.869, 3.869, 0.0], [-7.738, 7.738, 0.0], [-0.17, -1.418, 37.883]], "species": ["Dy", "Dy", "Dy", "P", "Dy", "Dy", "P", "Dy", "Dy", "Dy", "P", "P", "P", "Dy", "Al", "Dy", "Al", "Al", "P", "P", "P", "P", "Al", "Al", "Al", "Al", "Al", "P", "P", "P", "P", "Al", "Al", "Al", "Al", "P", "P", "P", "P", "Al", "Al", "Al", "Al", "P", "P", "P", "P", "Al", "Al", "Al", "Al", "P", "P", "P", "P", "Al", "Al", "Al", "Al", "P", "P", "P", "P", "Al", "Al", "Al", "Al", "P", "P", "P", "P", "Al", "Al", "Al", "Al", "P", "Dy", "Dy", "P", "Dy", "P", "Dy", "P", "P", "Dy", "Dy", "Dy", "Dy", "Dy", "Dy", "Dy", "Dy", "Dy", "Dy", "Dy", "Dy", "Dy", "Dy", "Dy"], "cartesian_positions_angstrom": [[-2.65, 7.729, -15.453], [2.962, 2.678, -15.241], [-0.011, 5.349, -14.618], [0.723, 2.786, -13.754], [-4.325, 5.177, -13.66], [-6.065, 8.068, -13.176], [-3.341, 9.318, -12.831], [2.212, 3.262, -11.4], [-1.458, 3.001, -12.03], [-2.031, 6.751, -11.886], [0.207, 5.13, -11.556], [-3.705, 4.554, -11.094], [0.448, 1.159, -10.611], [-6.166, 6.071, -10.192], [-5.314, 9.355, -8.846], [0.033, 6.057, -8.961], [-3.407, 5.286, -8.853], [-0.397, 1.76, -8.409], [-1.71, 3.799, -7.796], [-2.491, 7.306, -9.322], [1.904, 3.854, -7.774], [-5.817, 7.372, -7.551], [-0.012, 0.003, -6.225], [0.106, 3.852, -6.185], [-3.665, 3.858, -6.152], [-3.877, 7.754, -6.154], [-1.81, 8.554, -7.486], [0.0, 1.935, -4.788], [0.0, 5.804, -4.788], [-3.869, 5.804, -4.788], [-3.869, 9.673, -4.788], [-1.935, 9.673, -3.42], [1.935, 1.935, -3.42], [1.935, 5.804, -3.42], [-1.935, 5.804, -3.42], [-5.804, 7.738, -2.052], [1.935, 3.869, -2.052], [-1.935, 3.869, -2.052], [-1.935, 7.738, -2.052], [-3.869, 3.869, -0.684], [-3.869, 7.738, -0.684], [0.0, 0.0, -0.684], [0.0, 3.869, -0.684], [-3.869, 5.804, 0.684], [-3.869, 9.673, 0.684], [0.0, 1.935, 0.684], [0.0, 5.804, 0.684], [1.935, 5.804, 2.052], [-1.935, 5.804, 2.052], [-5.804, 5.804, 2.052], [1.935, 1.935, 2.052], [-1.935, 3.869, 3.42], [-1.935, 7.738, 3.42], [-5.804, 7.738, 3.42], [1.935, 3.869, 3.42], [0.0, 0.0, 4.788], [0.0, 3.869, 4.788], [-3.869, 3.869, 4.788], [-3.869, 7.738, 4.788], [-0.048, 1.947, 6.174], [0.075, 5.791, 6.173], [-3.81, 5.811, 6.165], [-3.96, 9.677, 6.146], [-1.975, 9.708, 7.393], [1.84, 1.983, 7.57], [-1.832, 5.756, 7.542], [-1.908, 1.97, 7.652], [-1.736, 7.784, 8.691], [-5.928, 7.71, 8.84], [1.753, 3.897, 9.004], [-1.883, 3.931, 9.167], [-3.738, 7.384, 9.736], [-4.032, 11.205, 10.175], [-3.932, 4.63, 10.239], [-0.043, 4.895, 10.416], [-3.803, 9.111, 11.357], [-5.519, 6.879, 11.949], [-1.996, 2.733, 11.942], [-0.058, 0.755, 12.272], [-2.122, 6.612, 12.697], [-4.012, 4.607, 12.681], [1.938, 2.54, 12.945], [-0.045, 4.615, 12.873], [-4.381, 7.842, 14.313], [-2.148, 9.567, 15.198], [-0.567, 0.757, 15.11], [0.418, 7.102, 15.102], [-0.166, 3.969, 15.763], [-2.793, 6.47, 16.33], [-5.406, 9.303, 16.5], [1.882, 5.806, 18.05], [-0.73, 8.355, 18.252], [-3.315, 11.033, 18.423], [-1.417, 5.128, 19.274], [-3.986, 7.825, 19.395], [1.142, 2.773, 19.699], [0.683, 6.809, 21.201], [-1.909, 9.593, 21.281], [3.304, 4.502, 21.791]]}}], "notes_on_the_results": {"known_limit": "Where our DFT code holds a lanthanide's 4f shell in the core, it uses pslibrary's PAW files with an added f projector. That projector was set by agreement with VASP, so a repeat in VASP isn't wholly independent. ", "notes": ["in cell 1 the two interfaces together are rich in the semiconductor's anions, as the search could choose among a face's endings and add atoms; a real contact with fewer to draw on could have another barrier", "in its cell the two crystals have mixed, so the interface isn't abrupt: the barrier there is that of the mixed layer found, and not of the contact's own crystal and face, and the interface energy includes the heat of that reaction, as far as this thin cell and short search let it go", "the search could add or remove atoms at the chemical potentials given, as if from a reservoir, and the interface energy includes what that gained; had the two crystals been their only source, with pure elements left over, the same cells would give −0.92 J/m², or less if those elements reacted in turn"]}, "run_times": ["structure search with the learned potential PET-MAD (99 atoms): 320 s on 16 vCPUs (AMD EPYC).", "r²SCAN relaxation in our DFT code (99 atoms): 82 s on 16 vCPUs (AMD EPYC).", "r²SCAN single point in our DFT code (99 atoms): 230 s on 16 vCPUs (AMD EPYC)."]}